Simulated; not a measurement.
{"formula": "Ba3Co2RuO9", "space_group": "Cm", "property": "infrared spectrum", "method": {"name": "r²SCAN+U (U = 2.3 eV on Co), from the harmonic vibrations at Γ and the Born charges, with those charges from Berry phases, and with the electronic permittivity in HSE06", "program": "dft", "known_error": "In our tests of r²SCAN on 200 measured infrared and Raman lines of 41 crystals, half of the frequencies were within 1.6% and nine in ten within 7%, soft ones worst, but no intensity was compared with a measurement; none of those tests was on a magnet."}, "notes": ["In our tests HSE06's electronic permittivity was 5% below the measured one in MnO, and 7 to 25% below PBEsol+U's in four oxides.", "By symmetry, the optical modes are 25A′ + 17A″, seen in both Raman and infrared spectra.", "Only a few kinds of bond are examined in naming a mode's motion, so it may also stretch others.", "The magnetic order has less symmetry than the atoms, and the modes are averaged over its domains, so any splitting that it causes is left out.", "The lines are at their harmonic, transverse frequencies. Stability away from Γ wasn't calculated. Intensities are areas, averaged over directions and for a mole of the formula as it's written. A relative one has the largest as 100. Brackets give the direction of the field that is absorbed. Only the main shares of the kinetic energy are given.", "The remaining notes are on the crystal's structure and ground state.", "r²SCAN+U can choose the wrong magnetic order, or give one to a crystal that really has none.", "With a U, an order of the d orbitals can distort a crystal far more than it really does."], "caution": "The crystal's structure or ground state is in some doubt; see the notes after the results.", "structure": {"cell": {"a": 9.864, "b": 5.681, "c": 7.787, "beta": 114.71}, "sites": [["Ba", "2a", 0, 0, 0], ["Ba", "2a", 0.2104, 0, 0.6295], ["Ba", "2a", 0.4349, 0, 0.2996], ["Co", "2a", 0.7212, 0, 0.1603], ["Co", "2a", 0.8366, 0, 0.5038], ["Ru", "2a", 0.5985, 0, 0.7969], ["O", "2a", 0.5134, 0, 0.9864], ["O", "2a", 0.7202, 0, 0.6573], ["O", "2a", 0.9253, 0, 0.3304], ["O", "4b", 0.2055, 0.2819, 0.3276], ["O", "4b", 0.2375, 0.279, 0.9891], ["O", "4b", 0.4702, 0.2518, 0.6581]], "relaxed_in": "r²SCAN+U (U = 2.3 eV on Co)", "starting_structure": "a guess, made by putting other elements into another crystal's structure, and relaxing or resizing it with learned potentials"}, "values": {"infrared_active_lines": 42, "strongest_line_cm-1": 488, "its_intensity_km_per_mol": 2539, "total_intensity_km_per_mol": 12934, "highest_polar_longitudinal_frequency_cm-1": 742, "lines": [{"frequency_cm-1": 77, "symmetry": "A′ (⊥ b)", "relative_intensity": 6, "raman_active": true, "kinetic_energy": "Ba 73%"}, {"frequency_cm-1": 87, "symmetry": "A′ (⊥ b)", "relative_intensity": 0, "raman_active": true, "kinetic_energy": "Ba 54%, O 37%"}, {"frequency_cm-1": 88, "symmetry": "A″ (∥ b)", "relative_intensity": 0, "raman_active": true, "kinetic_energy": "Ba 55%, O 35%"}, {"frequency_cm-1": 94, "symmetry": "A′ (⊥ b)", "relative_intensity": 0, "raman_active": true, "kinetic_energy": "Ba 99%"}, {"frequency_cm-1": 101, "symmetry": "A′ (⊥ b)", "relative_intensity": 7, "raman_active": true, "kinetic_energy": "Ba 74%"}, {"frequency_cm-1": 108, "symmetry": "A″ (∥ b)", "relative_intensity": 0, "raman_active": true, "kinetic_energy": "Ba 96%"}, {"frequency_cm-1": 110, "symmetry": "A′ (⊥ b)", "relative_intensity": 0, "raman_active": true, "kinetic_energy": "Ba 97%"}, {"frequency_cm-1": 132, "symmetry": "A′ (⊥ b)", "relative_intensity": 6, "raman_active": true, "kinetic_energy": "Ba 53%, O 38%"}, {"frequency_cm-1": 133, "symmetry": "A″ (∥ b)", "relative_intensity": 5, "raman_active": true, "kinetic_energy": "Ba 50%, O 40%"}, {"frequency_cm-1": 138, "symmetry": "A″ (∥ b)", "relative_intensity": 15, "raman_active": true, "kinetic_energy": "Ba 41%, O 29%, Co 23%"}, {"frequency_cm-1": 141, "symmetry": "A′ (⊥ b)", "relative_intensity": 13, "raman_active": true, "kinetic_energy": "Ba 40%, O 31%, Co 22%"}, {"frequency_cm-1": 159, "symmetry": "A″ (∥ b)", "relative_intensity": 0, "raman_active": true, "kinetic_energy": "O 99%"}, {"frequency_cm-1": 212, "symmetry": "A″ (∥ b)", "relative_intensity": 0, "raman_active": true, "kinetic_energy": "O 41%, Co 35%, Ru 20%"}, {"frequency_cm-1": 216, "symmetry": "A″ (∥ b)", "relative_intensity": 0, "raman_active": true, "kinetic_energy": "O 99%"}, {"frequency_cm-1": 228, "symmetry": "A′ (⊥ b)", "relative_intensity": 0, "raman_active": true, "kinetic_energy": "O 39%, Co 36%, Ru 23%"}, {"frequency_cm-1": 255, "symmetry": "A′ (⊥ b)", "relative_intensity": 11, "raman_active": true, "kinetic_energy": "Co 49%, O 33%, Ru 18%"}, {"frequency_cm-1": 257, "symmetry": "A″ (∥ b)", "relative_intensity": 8, "raman_active": true, "kinetic_energy": "O 48%, Co 36%, Ru 16%"}, {"frequency_cm-1": 287, "symmetry": "A″ (∥ b)", "relative_intensity": 0, "raman_active": true, "kinetic_energy": "O 93%"}, {"frequency_cm-1": 300, "symmetry": "A′ (⊥ b)", "relative_intensity": 5, "raman_active": true, "kinetic_energy": "O 83%"}, {"frequency_cm-1": 303, "symmetry": "A″ (∥ b)", "relative_intensity": 8, "raman_active": true, "kinetic_energy": "O 90%"}, {"frequency_cm-1": 304, "symmetry": "A′ (⊥ b)", "relative_intensity": 4, "raman_active": true, "kinetic_energy": "Ru 45%, O 29%, Co 25%"}, {"frequency_cm-1": 330, "symmetry": "A′ (⊥ b)", "relative_intensity": 19, "raman_active": true, "kinetic_energy": "O 86%"}, {"frequency_cm-1": 338, "symmetry": "A″ (∥ b)", "relative_intensity": 0, "raman_active": true, "kinetic_energy": "O 97%"}, {"frequency_cm-1": 387, "symmetry": "A′ (⊥ b)", "relative_intensity": 0, "raman_active": true, "kinetic_energy": "O 77%, Co 16%"}, {"frequency_cm-1": 388, "symmetry": "A″ (∥ b)", "relative_intensity": 0, "raman_active": true, "kinetic_energy": "O 75%, Co 15%"}, {"frequency_cm-1": 392, "symmetry": "A′ (⊥ b)", "relative_intensity": 57, "raman_active": true, "kinetic_energy": "Co 48%, O 45%"}, {"frequency_cm-1": 405, "symmetry": "A′ (⊥ b)", "relative_intensity": 0, "raman_active": true, "kinetic_energy": "O 92%"}, {"frequency_cm-1": 425, "symmetry": "A′ (⊥ b)", "relative_intensity": 2, "raman_active": true, "kinetic_energy": "O 88%"}, {"frequency_cm-1": 425, "symmetry": "A″ (∥ b)", "relative_intensity": 6, "raman_active": true, "kinetic_energy": "O 87%"}, {"frequency_cm-1": 434, "symmetry": "A′ (⊥ b)", "relative_intensity": 5, "raman_active": true, "kinetic_energy": "O 90%"}, {"frequency_cm-1": 446, "symmetry": "A″ (∥ b)", "relative_intensity": 1, "raman_active": true, "kinetic_energy": "O 92%", "motion": "stretches Co–O"}, {"frequency_cm-1": 488, "symmetry": "A′ (⊥ b)", "relative_intensity": 100, "raman_active": true, "kinetic_energy": "O 66%, Co 33%", "motion": "stretches Co–O"}, {"frequency_cm-1": 493, "symmetry": "A″ (∥ b)", "relative_intensity": 1, "raman_active": true, "kinetic_energy": "O 87%", "motion": "stretches Co–O and Ru–O"}, {"frequency_cm-1": 516, "symmetry": "A′ (⊥ b)", "relative_intensity": 0, "raman_active": true, "kinetic_energy": "O 93%", "motion": "stretches Co–O and Ru–O"}, {"frequency_cm-1": 547, "symmetry": "A′ (⊥ b)", "relative_intensity": 59, "raman_active": true, "kinetic_energy": "O 67%, Co 30%", "motion": "stretches Co–O"}, {"frequency_cm-1": 551, "symmetry": "A″ (∥ b)", "relative_intensity": 59, "raman_active": true, "kinetic_energy": "O 71%, Co 26%", "motion": "stretches Co–O"}, {"frequency_cm-1": 559, "symmetry": "A′ (⊥ b)", "relative_intensity": 7, "raman_active": true, "kinetic_energy": "O 77%, Co 20%", "motion": "stretches Co–O"}, {"frequency_cm-1": 611, "symmetry": "A′ (⊥ b)", "relative_intensity": 35, "raman_active": true, "kinetic_energy": "O 95%", "motion": "stretches Ru–O and Co–O"}, {"frequency_cm-1": 622, "symmetry": "A″ (∥ b)", "relative_intensity": 41, "raman_active": true, "kinetic_energy": "O 94%", "motion": "stretches Ru–O and Co–O"}, {"frequency_cm-1": 626, "symmetry": "A′ (⊥ b)", "relative_intensity": 2, "raman_active": true, "kinetic_energy": "O 84%", "motion": "stretches Ru–O and Co–O"}, {"frequency_cm-1": 627, "symmetry": "A′ (⊥ b)", "relative_intensity": 11, "raman_active": true, "kinetic_energy": "O 96%", "motion": "stretches Co–O"}, {"frequency_cm-1": 721, "symmetry": "A′ (⊥ b)", "relative_intensity": 11, "raman_active": true, "kinetic_energy": "O 94%", "motion": "stretches Ru–O and Co–O"}]}, "ground_state": {"method": "r²SCAN+U", "program": "dft", "energy_above_hull_meV_per_atom": 10, "magnetic_order": "antiferromagnetic"}, "notes_on_the_results": {"notes": ["The Born charges, as means over directions and each element's atoms, are 2.99 for Ba, 2.95 for Co, 5.61 for Ru and −2.28 for O. A line's dipole needn't follow from the mean Born charges, since their principal values run from 2.29 to 3.35 for Ba, from 1.40 to 5.12 for Co and from −4.73 to −1.26 for O.", "The remaining notes are on the crystal's structure and ground state.", "The crystal's structure is within 0.1 Å of space group R3m.", "The crystal's relaxation began in space group R3m with 15 atoms in the primitive cell, and didn't keep that symmetry.", "Against the structure on which the magnetic orders were first compared, the lowest one's relaxation shifts atoms by up to 0.06 Å.", "The crystal has moments on Ru, which has no U, and in our tests on such compounds the gap in r²SCAN+U was typically a third of HSE06's.", "The ground state leaves out spin–orbit coupling, which is strong on Ru, and can change or remove the moments, and with them the order and any gap."]}, "run_times": {"this_property": ["r²SCAN+U finite-difference Γ-point phonons with their ground state (30 atoms, 64 k-points, spin-polarised): 86 min on 16 vCPUs (AMD EPYC).", "r²SCAN+U single point with Berry-phase polarisation, 91 runs (30 atoms, 140 k-points, spin-polarised): 1.9 to 6.2 min each on 16 vCPUs, summing to 4.8 h.", "HSE06 single point (30 atoms, 24 k-points, spin-polarised): 62 min on 16 vCPUs (AMD EPYC).", "HSE06 DFPT permittivity and Born charges with their ground state (30 atoms, 24 k-points, further k-points of its own for the field's response, spin-polarised): 12 min on 32 vCPUs (AMD EPYC).", "Together these used 122 vCPU-hours."]}}